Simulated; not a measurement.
{"formula": "HgCd3Se4", "space_group": "P-43m", "property": "electronic permittivity and Born charges", "method": {"name": "HSE06 perturbation theory, with the ions held, on the structure from r²SCAN+rVV10", "program": "dft", "known_error": "In our tests of HSE06 on 19 crystals without moments, the electronic permittivity was typically 2% from the measured one, and at worst 35% too low."}, "notes": ["The structure's stability wasn't tested in HSE06.", "The values leave out spin–orbit coupling.", "The remaining notes are on the crystal's structure and ground state.", "Without spin–orbit coupling, a narrow gap in r²SCAN+rVV10 of a compound of Sb, Te, Hg or Tl can be too wide as well as too narrow.", "With spin–orbit coupling a gap in r²SCAN+rVV10 is usually too narrow, so it needn't be nearer the real one than the gap without."], "caution": "Some of these results are doubtful; see the notes after them.", "structure": {"cell": {"a": 6.113}, "sites": [["Hg", "1a", 0, 0, 0], ["Cd", "3c", 0, 0.5, 0.5], ["Se", "4e", 0.2516, 0.2516, 0.2516]], "relaxed_in": "r²SCAN+rVV10", "starting_structure": "a calculated one from the Alexandria database"}, "values": {"electronic_permittivity": null, "refractive_index": null, "principal_refractive_indices": null, "birefringence": null, "reflectance_below_the_gap": null, "electronic_polarisability_Å3_per_formula_unit": null, "electronic_permittivity_tensor": null, "born_charges_e": null}, "ground_state": {"method": "r²SCAN+rVV10", "program": "dft", "energy_above_hull_meV_per_atom": 9, "magnetic_order": "none"}, "notes_on_the_results": {"notes": ["The numbers that follow are only as calculated, and are too unsure to count as results. The response to a field didn't converge with the k-points of our usual mesh, nor with those of a finer one. The DFT code puts the error of ε∞ at 0.73.", "Electronic permittivity ε∞, with the ions held: 6.95. Well below the gap and above the vibrations, the mean gives a refractive index of 2.636.", "Born charges in e, as means over directions: Hg +2.70, Cd +2.25, Se −2.36.", "Where the gap without exact exchange is narrow or closed, as it is here, HSE06's electronic permittivity can be far off."]}, "run_times": {"this_property": ["HSE06 single point (8 atoms, 32 k-points): 28 s on 16 vCPUs (AMD EPYC).", "HSE06 DFPT permittivity and Born charges with their ground state, 2 runs (8 atoms): 9.6 min (32 k-points, 144-point k-mesh for the field's response in a reduced basis, 2×2×2 k-mesh for the exact exchange in that response) and 13 min (128 k-points, 360-point k-mesh for the field's response in a reduced basis, 3×3×3 k-mesh for the exact exchange in that response) on 32 vCPUs (Intel Xeon).", "Together these used 12 vCPU-hours."]}}